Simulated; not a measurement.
{"formula": "Mg2P2Se6", "space_group": "R-3", "property": "electric field gradients and quadrupole couplings", "method": {"name": "r²SCAN+rVV10", "program": "dft", "known_error": "In our tests on 74 crystals, 83 quadrupole couplings of various elements lay typically 10% from the measured ones, and within 25% four times in five, though small ones can be far off."}, "notes": ["The gradients are for atoms at rest. Vzz is the tensor's principal value of largest size. A coupling is the size of eQVzz/h, for the isotope's tabulated quadrupole moment Q (Stone, IAEA, INDC(NDS)-0833, 2021).", "The remaining notes are on the crystal's structure and ground state.", "The gap in r²SCAN+rVV10 is typically 20 to 30% too narrow, by our tests."], "structure": {"cell": {"a": 6.394, "c": 20.234}, "sites": [["Mg", "6c", 0, 0, 0.1677], ["P", "6c", 0, 0, 0.4451], ["Se", "18f", 0.0016, 0.3384, 0.2514]], "relaxed_in": "r²SCAN+rVV10", "starting_structure": "a measured one from the Crystallography Open Database"}, "values": {"sites": {"Mg": {"Vzz_1e21_V_per_m2": -0.21, "asymmetry": 0.0, "Vzz_axis": "along c", "isotope": "25Mg", "quadrupole_coupling_size_MHz": 1.01, "highest_NQR_line_MHz": 0.303}, "P": {"Vzz_1e21_V_per_m2": -0.122, "asymmetry": 0.0}, "Se": {"Vzz_1e21_V_per_m2": 47.0, "asymmetry": 0.09}}}, "ground_state": {"method": "r²SCAN+rVV10", "program": "dft", "energy_above_hull_meV_per_atom": 0, "magnetic_order": "none"}, "run_times": {"this_property": ["r²SCAN+rVV10 single point with electric field gradients (10 atoms, 196 k-points): 15 s on 4 vCPUs (AMD EPYC)."]}}